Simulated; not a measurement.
{"formula": "TlGaSe2", "space_group": "C2/c", "property": "relaxed structure and ground state", "method": {"name": "r²SCAN+D3", "program": "dft", "in_general": "The crystal is relaxed with density functional theory in a plane-wave PAW code, using r²SCAN+D3, with spin. That is r²SCAN, a meta-GGA functional, with the D3(BJ) correction for dispersion forces. DFT starts from a learned potential's guess (PET-MAD or PET-OMat) where that lies near the starting structure, and from the starting structure too where the guess goes far. A few collinear magnetic orders are tried wherever a moment survives, and the relaxation keeps the starting symmetry unless such an order lowers it. All this is at 0 K, for perfectly ordered crystals, without zero-point energy, spin–orbit coupling or a Hubbard U. D3 adds an attraction between pairs of atoms, whose strength goes by their elements and their numbers of neighbours. It is used with Becke–Johnson damping and without its three-body term. D4 has one, but its pair terms differ too, since they depend on charges and have other fitted numbers. In the binding between layers, chains or molecules, that difference outweighed the triples in about half of 38 crystals that we compared. For some elements the pairs' strength can change abruptly with the number of neighbours, which put steps of up to 75 meV per atom in the energies of their measured crystals as we scaled the cells. Such steps turned up with Cr, Mn, Fe, Co, Ni, Ge, Mo, Tc, Ru, Pd, In, Sn, W, Re, Tl and Pb, though seldom with some of them.", "caveats": ["Spin–orbit coupling, which is left out, may narrow this gap. In our tests on 202 insulators with thallium, pooled over methods from PBE and r²SCAN to hybrids and G₀W₀, it took 0.15 eV off the gap in the median, and up to 1.0."]}, "notes": ["The dispersion term of r²SCAN+D3 can change abruptly with an atom's number of neighbours. As we scaled measured crystals' cells, this put steps of up to 6 meV per atom in the energies of some with Tl. We didn't check this crystal or its elements' references for such a step. One could make its cell and energy wrong."], "caution": "Some of these results are doubtful; see the notes after them.", "values": {"volume_Å3_per_atom": 28.48, "density_g_per_cm3": 6.3, "formation_energy_eV_per_atom": -0.688, "band_gap_eV": 1.7, "least_direct_gap_eV": 1.79, "magnetic_order": "none"}, "structure": {"cell": {"a": 10.814, "b": 10.804, "c": 15.862, "beta": 100.42}, "sites": [["Tl", "8f", 0.0449, 0.1974, 0.3934], ["Tl", "8f", 0.2192, 0.4375, 0.1174], ["Ga", "8f", 0.1005, 0.1855, 0.6635], ["Ga", "8f", 0.1465, 0.4329, 0.8378], ["Se", "4e", 0, 0.4324, 0.25], ["Se", "4e", 0, 0.9517, 0.25], ["Se", "8f", 0.0496, 0.3069, 0.9321], ["Se", "8f", 0.2054, 0.0628, 0.5705], ["Se", "8f", 0.2405, 0.1912, 0.2485]], "relaxed_in": "r²SCAN+D3", "starting_structure": "a measured one from the Crystallography Open Database", "before_relaxation": {"space_group": "C2/c", "cell": {"a": 10.779, "b": 10.776, "c": 15.663, "beta": 99.99}, "sites": [["Tl", "8f", 0.0353, 0.1891, 0.386], ["Tl", "8f", 0.2156, 0.4377, 0.1136], ["Ga", "8f", 0.1, 0.191, 0.662], ["Ga", "8f", 0.145, 0.438, 0.839], ["Se", "4e", 0, 0.426, 0.25], ["Se", "4e", 0, 0.946, 0.25], ["Se", "8f", 0.048, 0.312, 0.938], ["Se", "8f", 0.207, 0.062, 0.571], ["Se", "8f", 0.238, 0.19, 0.248]]}}, "measured": ["Measured at an unlisted temperature: a = 10.779 Å, b = 10.776 Å, c = 15.663 Å and β = 99.99° (Johnsen et al., Chemistry of Materials, 2011; COD 4000782). The relaxed volume is 1.7% larger. In the measured cell, the relaxed fractional coordinates put every atom within 0.17 Å of its measured place."], "notes_on_the_results": {"notes": ["Relaxed TlGaSe₂: space group C2/c, 32 atoms in the primitive cell, 28.48 Å³ per atom, 6.30 g/cm³", "Neighbours: Tl1 has 7 Se at 3.34 to 3.71 Å [1 more Se at 4.01 Å]. Tl2 has 8 Se at 3.36 to 3.98 Å, 2 Tl at 3.82 and 3.84 Å and 2 Ga at 3.90 and 3.97 Å. Ga1 and Ga2 have 4 Se at 2.40 to 2.41 Å [GaSe₄ tetrahedron, angles 105 to 113°]. Se1, Se2 and Se5 have 2 Ga at 2.40 to 2.41 Å (104 to 105° apart) and 4 Tl at 3.36 to 3.48 Å. Se3 has 2 Ga at 2.40 Å (104° apart) and 4 Tl at 3.34 to 3.98 Å. Se4 has 2 Ga at 2.41 Å (107° apart) and 3 Tl (1 at 3.35, 1 at 3.50 and 1 at 3.71 Å). The shortest Ga–Ga distance is 3.78 Å.", "DFT ends in this structure both from the starting structure and from a learned potential's guess.", "Formation energy: −0.688 eV per atom, from hcp Tl (space group P6_3/mmc), α-Ga (space group Cmce) and trigonal Se (space group P3_121).", "D3's coefficients for Tl aren't steady in this crystal. As its lengths go from 85% to 102%, their change moves D3's energy by 13.9 meV per atom, by the program s-dftd3. In our tests of HSE06+D3, crystals in which it moved by over 8 meV per atom typically came out 2% larger in volume than in r²SCAN+rVV10, and others 3% smaller. So this cell and its energy may be false.", "Magnetism: no moments survive from a start with parallel spins.", "Band gap (r²SCAN+D3): 1.70 eV, indirect, from Γ to a point near k = (0, 0.25, 0). At their nearest, the two edges' k-points lie 0.14 Å⁻¹ apart. The least direct gap is 1.79 eV, at a point near k = (0, 0.15, 0). Spin–orbit coupling, which is left out, may narrow this gap. In our tests on 202 insulators with thallium, pooled over methods from PBE and r²SCAN to hybrids and G₀W₀, it took 0.15 eV off the gap in the median, and up to 1.0. Here k is in the reciprocal axes of the conventional cell."], "on_the_method": {"caveats": ["D3's coefficients for Tl aren't steady in this crystal. As its lengths go from 85% to 102%, their change moves D3's energy by 13.9 meV per atom, by the program s-dftd3. In our tests of HSE06+D3, crystals in which it moved by over 8 meV per atom typically came out 2% larger in volume than in r²SCAN+rVV10, and others 3% smaller. So this cell and its energy may be false.", "D3's coefficients change steeply with this crystal's size, which may have given it a false cell, energy, modulus or magnetic order."]}}, "run_times": {"this_calculation": ["The learned potential PET-MAD, first guess at the structure, which DFT may not use (32 atoms): 17 s on 4 vCPUs (Intel Xeon).", "r²SCAN+D3 single point, 2 runs (32 atoms, 16 k-points, spin-polarised): 19 to 95 s each on 16 vCPUs.", "r²SCAN+D3 relaxation, 4 runs (32 atoms): from 30 s (48 k-points, 2 steps) to 2.4 min (16 k-points, 9 steps) on 16 vCPUs, summing to 4.7 min.", "r²SCAN+D3 single point with band energies, 4 runs (32 atoms, 16 k-points): from 13 s (bands at 9 k-points) to 52 s (bands at 52 k-points) on 16 vCPUs (AMD EPYC), summing to 1.8 min.", "s-dftd3, D3 dispersion energies at several volumes (32 atoms): 1 s on 4 vCPUs (Intel Xeon).", "Together these used 2.3 vCPU-hours."]}}